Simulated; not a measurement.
{"formula": "Ca2Mg12In7", "space_group": "P-3", "property": "relaxed structure and formation energy", "method": {"name": "r²SCAN", "program": "dft", "known_error": "On alloys and other crystals with few anions or none in our tests, it missed measured formation enthalpies by 0.05 eV per atom and volumes by 1.5% on average. Its competing phases and elements may have used any of our builds. Put on one zero, their energies agreed within 0.13 meV per atom in nine of ten, but about one magnetic run in fifty ended in another state."}, "notes": ["A learned potential took the relaxation's first steps, and DFT finished it. No distortion of lower symmetry was looked for, except any that an order of spins or orbitals brings, so the crystal may be unstable against one.", "The hull is built from a list of measured and predicted phases of these elements, in the same method. Most of those were relaxed by a learned potential and then loosely by DFT, which in a few left the potential's cell as it was.", "The states at the Fermi level are averaged over about 0.1 eV.", "A label such as Mg1 counts that element's sites, in the structure's order.", "The formation energy is relative to fcc Ca, hcp Mg and tetragonal In.", "Our list of phases has no other structure of this formula, so none was compared."], "values": {"formation_energy_eV_per_atom": -0.219, "energy_above_hull_meV_per_atom": 14, "cohesive_energy_eV_per_atom": 2.19, "band_gap_eV": 0.0, "states_at_fermi_level_per_eV_per_atom": 0.34, "unenhanced_sommerfeld_coefficient_mJ_per_K2_per_mol_of_atoms": 0.8, "density_g_per_cm3": 3.87, "volume_Å3_per_atom": 23.99, "magnetic_order": "none", "dimensions_of_bonding": 3, "is_polar": false, "nearest_neighbours_Å": {"Mg–In": 2.92, "Ca–In": 3.34}, "neighbours": {"Ca": "6 In (3 at 3.34 and 3 at 3.35 Å), 6 Mg (3 at 3.57 and 3 at 3.60 Å) and 2 Ca at 3.65 Å", "Mg1": "4 In (1 at 2.95, 2 at 2.96 and 1 at 2.99 Å), 6 Mg (4 at 3.19 to 3.21 and 2 at 3.65 Å) and 2 Ca at 3.57 and 3.60 Å", "Mg2": "4 In at 2.92 to 3.08 Å and 8 Mg at 3.19 to 3.65 Å", "In1": "6 Mg at 2.92 Å and 2 In at 3.65 Å", "In2": "7 Mg at 2.95 to 3.08 Å, 2 Ca at 3.34 and 3.35 Å and 2 In at 3.65 Å"}, "lowest_mixture_of_other_formulas": [{"formula": "Mg3In", "space_group": "Pm-3m", "share_of_atoms": 0.571, "formation_energy_eV_per_atom": -0.111, "structure_is_from": "the Materials Project"}, {"formula": "CaIn2", "space_group": "P6_3/mmc", "share_of_atoms": 0.286, "formation_energy_eV_per_atom": -0.594, "structure_is_from": "the Materials Project"}, {"formula": "Mg", "share_of_atoms": 0.143}], "energy_above_that_mixture_meV_per_atom": 14}, "structure": {"cell": {"a": 12.62, "c": 3.652}, "sites": [["Ca", "2d", "1/3", "2/3", 0.2413], ["Mg", "6g", 0.0689, 0.4489, 0.7492], ["Mg", "6g", 0.0849, 0.2495, 0.2515], ["In", "1a", 0, 0, 0], ["In", "6g", 0.136, 0.7101, 0.7436]], "relaxed_in": "r²SCAN", "before_relaxation": {"source": "a calculated one from the Alexandria database", "space_group": "P-3", "cell": {"a": 12.936, "c": 3.515}, "sites": [["Ca", "2d", "1/3", "2/3", 0.2406], ["Mg", "6g", 0.0739, 0.4535, 0.7495], ["Mg", "6g", 0.0782, 0.247, 0.255], ["In", "1a", 0, 0, 0], ["In", "6g", 0.1359, 0.7106, 0.7427]]}}, "notes_on_the_results": {"notes": ["The relaxed crystal is itself among the listed phases, one from Alexandria.", "No moments survive from a start with parallel spins."]}, "run_times": {"relaxation_and_ground_state": ["The learned potential PET-MAD, first guess at the structure, which DFT may not use (21 atoms): 16 s on 4 vCPUs (AMD EPYC).", "r²SCAN single point (21 atoms, 28 k-points, spin-polarised): 24 s on 4 vCPUs (AMD EPYC).", "r²SCAN single point, 3 runs (21 atoms): from 11 s (72 k-points, light settings) to 16 s (72 k-points, spin-polarised, light settings) on 16 vCPUs (AMD EPYC), summing to 42 s.", "r²SCAN relaxation, 2 runs (21 atoms): 14 s (72 k-points, 5 steps) and 39 s (224 k-points, 8 steps) on 16 vCPUs (AMD EPYC).", "r²SCAN single point with band energies (21 atoms, 96 k-points, bands at 103 k-points): 22 s on 16 vCPUs (AMD EPYC).", "Together these used 34 vCPU-minutes."]}}